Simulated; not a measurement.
{"formula": "Pt(NH3)2(OH)2Cl2", "space_group": "P2_1/m", "property": "relaxed structure and formation energy", "method": {"name": "r²SCAN+rVV10", "program": "dft", "known_error": "On molecular and organic crystals with hydrogen in our tests, none with a Hubbard U, it put 14 formation energies 0.1 eV per atom below their measured enthalpies, and made volumes 5% too small, on average. Its competing phases and elements may have used any of our builds. Put on one zero, their energies agreed within 0.13 meV per atom in nine of ten, but about one magnetic run in fifty ended in another state."}, "notes": ["A learned potential took the relaxation's first steps, and DFT finished it. No distortion of lower symmetry was looked for, except any that an order of spins or orbitals brings, so the crystal may be unstable against one.", "The values with spin–orbit coupling rest on a further run, with no atom moved. All the others leave it out.", "The hull is built from a list of measured and predicted phases of these elements, in the same method. Most of those were relaxed by a learned potential and then loosely by DFT, which in a few left the potential's cell as it was.", "In our tests the cohesive energies of 22 transition metals missed by 0.4 eV per atom on average, and a compound carries its elements' errors in proportion.", "The formation energy leaves out zero-point energy, which matters with so much hydrogen, and in our tests those of compounds rich in N–H bonds lay 0.06 to 0.19 eV per atom below their measured enthalpies.", "The cohesive energy is relative to free atoms, and not to free molecules.", "A label such as H1 counts that element's sites, in the structure's order.", "Our list of phases has no other structure of this formula, so none was compared.", "In a crystal of molecules, the gap in r²SCAN+rVV10 was typically 35 to 45% narrower than by G₀W₀ in our tests."], "values": {"formation_energy_eV_per_atom": -0.712, "energy_above_hull_meV_per_atom": 73, "cohesive_energy_eV_per_atom": 3.56, "band_gap_eV": 2.81, "gap_is_direct": false, "least_direct_gap_eV": 2.88, "density_g_per_cm3": 3.58, "volume_Å3_per_atom": 10.32, "magnetic_order": "none", "formation_energy_with_spin_orbit_eV_per_atom": -0.716, "band_gap_with_spin_orbit_eV": 2.73, "least_direct_gap_with_spin_orbit_eV": 2.85, "dimensions_of_bonding": 0, "is_polar": false, "nearest_neighbours_Å": {"H–O": 0.97, "N–H": 1.02, "Pt–O": 1.99, "H–Cl": 2.25}, "neighbours": {"N": "3 H (1 at 1.02 and 2 at 1.03 Å) and 1 Pt at 2.04 Å", "H1": "1 O at 0.97 Å, facing 1 Cl at 2.25 Å (O–H···Cl 169°)", "H2": "1 O at 0.97 Å, facing 1 Cl at 2.30 Å (O–H···Cl 164°)", "H3 and H4": "1 N at 1.03 Å, facing 1 O at 1.85 to 1.96 Å (N–H···O 156 to 161°)", "H5": "1 N at 1.02 Å, facing 1 Cl at 2.56 Å (N–H···Cl 144°)", "Pt": "2 O at 1.99 Å, 2 N at 2.04 Å and 2 Cl at 2.33 and 2.34 Å [PtO₂N₂Cl₂ octahedron]", "O1 and O2": "1 H at 0.97 Å and 1 Pt at 1.99 Å", "Cl1 and Cl2": "1 H at 2.25 to 2.30 Å (bonded to another atom) and 1 Pt at 2.33 to 2.34 Å"}, "lowest_mixture_of_other_formulas": [{"formula": "H2O", "space_group": "R-3", "share_of_atoms": 0.4, "formation_energy_eV_per_atom": -1.067, "structure_is_from": "the Materials Project"}, {"formula": "(NH4)2PtCl6", "space_group": "P2_1/c", "share_of_atoms": 0.283, "formation_energy_eV_per_atom": -0.754, "structure_is_by_analogy": true}, {"formula": "NH4Cl", "space_group": "P-43m", "share_of_atoms": 0.2, "formation_energy_eV_per_atom": -0.706, "structure_is_from": "the Materials Project"}, {"formula": "N2", "space_group": "P4_2/mnm", "share_of_atoms": 0.067, "formation_energy_eV_per_atom": -0.047, "structure_is_from": "the Materials Project"}, {"formula": "Pt", "share_of_atoms": 0.05}], "energy_above_that_mixture_meV_per_atom": 73}, "structure": {"cell": {"a": 6.379, "b": 7.395, "c": 6.565, "beta": 89.34}, "sites": [["N", "4f", 0.2018, 0.0259, 0.2636], ["H", "2e", 0.1818, 0.25, 0.7018], ["H", "2e", 0.8295, 0.25, 0.1045], ["H", "4f", 0.1123, 0.0739, 0.1459], ["H", "4f", 0.146, 0.0817, 0.3981], ["H", "4f", 0.3515, 0.0712, 0.2423], ["Pt", "2e", 0.7961, 0.25, 0.7333], ["O", "2e", 0.0763, 0.25, 0.5958], ["O", "2e", 0.9404, 0.25, 0.0013], ["Cl", "2e", 0.4694, 0.25, 0.8966], ["Cl", "2e", 0.6483, 0.25, 0.4088]], "relaxed_in": "r²SCAN+rVV10", "before_relaxation": {"source": "a calculated one from the Open Quantum Materials Database", "space_group": "P2_1/m", "cell": {"a": 6.381, "b": 7.393, "c": 6.508, "beta": 90.11}, "sites": [["N", "4f", 0.2029, 0.0278, 0.266], ["H", "2e", 0.1881, 0.25, 0.7007], ["H", "2e", 0.8301, 0.25, 0.1094], ["H", "4f", 0.1143, 0.0783, 0.1444], ["H", "4f", 0.1453, 0.0851, 0.4018], ["H", "4f", 0.3547, 0.0719, 0.2492], ["Pt", "2e", 0.7967, 0.25, 0.7303], ["O", "2e", 0.0797, 0.25, 0.5923], ["O", "2e", 0.943, 0.25, 0.0059], ["Cl", "2e", 0.4694, 0.25, 0.8915], ["Cl", "2e", 0.6483, 0.25, 0.3995]]}}, "notes_on_the_results": {"notes": ["The strongest bonds, judged by their lengths, form separate PtO₂N₂H₈Cl₂ groups, and the shortest contact between those is H–O at 1.85 Å. Between atoms other than H it is N–O at 2.85 Å.", "The formation energy is relative to N₂ molecules, H₂ molecules, fcc Pt, O₂ molecules and Cl₂ molecules.", "No moments survive from a start with parallel spins.", "The band gap is indirect, from Γ to a point near k = (0.45, 0, 0.44). The least direct gap lies at a point near k = (0.43, 0, 0.38). Here k is in the reciprocal axes of the conventional cell."]}, "run_times": {"relaxation_and_ground_state": ["The learned potential PET-MAD, first guess at the structure, which DFT may not use (30 atoms): 13 s on 4 vCPUs (Intel Xeon).", "r²SCAN+rVV10 single point (30 atoms, 36 k-points, spin-polarised): 6 s on 16 vCPUs (AMD EPYC).", "r²SCAN+rVV10 single point (30 atoms, 3×3×3 k-mesh): 10 s on 4 vCPUs (AMD EPYC).", "r²SCAN+rVV10 relaxation, 2 runs (30 atoms): 10 s (128 k-points, 2 steps) and 13 s (36 k-points, 9 steps) on 16 vCPUs.", "r²SCAN+rVV10 single point with band energies, 3 runs (30 atoms, 36 k-points): from 6 s (bands at 21 k-points) to 11 s (bands at 98 k-points) on 16 vCPUs (AMD EPYC), summing to 23 s.", "r²SCAN+rVV10+SOC single point with band energies (30 atoms, 3×3×3 k-mesh, bands at 16 k-points): 12 s on 16 vCPUs (Intel Xeon).", "Together these used 19 vCPU-minutes."]}}